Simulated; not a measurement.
{"formula": "Gd3BiO3", "space_group": "C2/m", "property": "Bader charges", "method": {"name": "r²SCAN, with Bader's analysis of the density", "program": "our DFT code", "known_error": "In our tests on over 100 crystals, our DFT code's and VASP's mean charges of an element differed by 0.01 e in the median, and by about 0.3 e at most, in perchlorates, where our DFT code's match a calculation with all the electrons."}, "notes": ["Sites are numbered by element in the order of the structure's list, and are given only where an element's atoms differ by 0.05 e or more.", "A Bader charge is not an oxidation state: in a salt it's usually smaller, and in an alloy it also counts how the atoms share the space.", "Our own script averages the atoms' charges, and gives any maximum of the density on a bond between two like atoms of a non-metal or metalloid to those atoms.", "The values leave out spin–orbit coupling.", "The remaining notes are on the crystal's structure and ground state.", "The ground state's band edges weren't searched for again with spin–orbit coupling, so its gap with that may be too wide. The ground state's two gaps alone don't show whether spin–orbit coupling has inverted the bands.", "r²SCAN can choose the wrong magnetic order, or give one to a crystal that really has none."], "values": {"mean_charges_e": {"Gd": 1.95, "Bi": -1.6, "O": -1.42}, "charges_of_unlike_sites_e": {"O1": -1.43, "O2": -1.39, "O3": -1.45}, "mean_basin_volumes_Å3": {"Gd": 16.7, "Bi": 41.6, "O": 15.2}}, "structure": {"cell": {"a": 13.318, "b": 3.953, "c": 11.896, "beta": 118.63}, "sites": [["Gd", "4i", 0.1212, 0, 0.4404], ["Gd", "4i", 0.1292, 0, 0.9025], ["Gd", "4i", 0.347, 0, 0.7952], ["Bi", "4i", 0.3799, 0, 0.3195], ["O", "4i", 0.0626, 0, 0.1958], ["O", "4i", 0.3104, 0, 0.5912], ["O", "4i", 0.339, 0, 0.9873]], "relaxed_in": "r²SCAN", "starting_structure": "a calculated one from the Materials Project"}, "ground_state": {"method": "r²SCAN", "program": "our DFT code", "energy_above_hull_meV_per_atom": 8, "magnetic_order": "antiferromagnetic"}, "notes_on_the_results": {"notes": ["The remaining notes are on the crystal's structure and ground state.", "At its size, the gap in r²SCAN is typically 20 to 40% too narrow, by our tests, and can be under half the real one."]}, "run_times": {"this_property": ["Our DFT code, r²SCAN single point with Bader charges (28 atoms, 80 k-points, spin-polarised): 2.8 min on 16 vCPUs (AMD EPYC)."]}}